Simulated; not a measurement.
{"title": "Electromigration: the electrons' wind on Ti as it jumps into a vacancy of TiSi2 (C49)", "method": "Plane-wave PAW DFT, at 570 eV with a Fermi–Dirac smearing of 0.1 eV and no spin–orbit coupling, in a cell of 120 sites at the cold lattice. r²SCAN relaxed this named jump's ends, from shaken starts, and its path, by a nudged elastic band of five images that also tried three routes to the side, and searched its start and top for lower electronic states. Other routes through the crystal weren't searched here. On a spline through that band, and with no further relaxation, 17 images (half of them by symmetry) gave self-consistent Hamiltonians on 4×4×4 k-points, which the program projected on s, p and d orbitals on 2×2×2. The highest energy is that of a parabola through the top three. The wind is from our own script, and not from that program. It sets each Hamiltonian into the infinite crystal, solves for the scattered waves at the Fermi level (broadened by 0.06 eV) to all orders, fills them as a current would with one relaxation time for all, and sums their work on the atom and its yielding neighbours. Between images it interpolates the Hamiltonians by a cubic, and takes more points of that wherever the force peaks. PBEsol, RPBE and LAK take the same path, scaled to each one's own volume of the crystal, and start from the same spin state. This is a jump in the bulk, whereas atoms in a thin line mostly move along its boundaries and faces. LAK's energies aren't given.", "our tests": "From cells of 64 sites to ones of 108 or 125, r²SCAN's K changed by 1 to 11% for the own atoms of Al, Cu and Mo, by 9 µΩ·cm (over half of a value near zero) for Rh's, and by 40% for Ni in NiAl. From about 100 sites to twice as many, it changed by 7% for that jump and by 4% for one of Al in CuAl2. Twice as many images changed it by 2% or less for Mn in Cu and Nb in Al3Nb, by 3 and 12 µΩ·cm (17% and nearly all, of values near zero) for Ir in IrAl and Rh in RhSi, and by 6 to 48% for Co in Cu, Rh, Ir, W and Co2Si, whose electronic state seems to switch on the way. A band of 11 images changed it by at most 5% in five crooked jumps, and twice the broadening raised Mo's by 11%. On unrelaxed jumps in PBEsol, a rough second route through the program's own linear response gave the force at the top within about 15% in Cu and Al and 35% in Mo. The single relaxation time is untested, and matters most where electrons and holes nearly cancel.", "lab check": "This method missed its lab check. Against 14 firmly measured effective charges times resistivities, nearly all in noble or simple metals, the main method had the wrong sign in 1 (sodium, whose cold cell distorted), and erred by a factor of 1.7 on average, with a wrong sign counted as tenfold. Against 14 less certain ones it had the wrong sign in 4, and the factor was 3.3. In transition metals its sign was wrong in 3 of 4. Most measurements include the direct force, and laboratories differ severalfold. We found none for Ru, Mo, Rh, Ir, W or a compound.", "host": {"formula": "TiSi2", "structure": "C49", "space group": "Cmcm (63)", "a, b and c in r²SCAN, Å": [3.528, 13.514, 3.565]}, "jump": {"sites": "from the Ti site to another", "length, Å": 3.57, "in units of a, b and c": [0.0, 0.0, 1.0], "its path, in r²SCAN": "With its copies this jump leads only along chains. The path bends 1.1 Å off the straight line."}, "result": {"about": "K is the current's work over the whole jump, divided by the jump's length, the charge e and the current density. It's negative where the atom is pushed along the electrons' flow, towards the anode, and K over the metal's resistivity is the wind's part of this jump's effective charge Z*. The field's direct force isn't in it. An element's measured Z* combines all the jumps that carry it through the crystal, and a solute's also has the flow of vacancies around it.", "the wind's coefficient K, in µΩ·cm, for a current along the jump": {"r²SCAN": -348, "PBEsol": -398, "RPBE": -392, "LAK": -331}, "K with the Fermi level 0.05 eV lower and higher, in r²SCAN": [-305, -390], "direction": "As calculated, with the current along the jump, the wind pushes it along the electrons' flow in each method, and their range is 18% of their mean. K's real sign may be the opposite, since this method often had the wrong sign against the few, uncertain measurements in transition metals.", "the size of its mean force at 10 MA/cm², in r²SCAN, eV/µm": 0.35, "the highest energy over the start, with no current, eV": {"r²SCAN": 5.74, "PBEsol": 5.81, "RPBE": 5.31}, "rates": {"about": "The common logarithm of (kT/h) exp(−E/kT), per second, for this jump once the vacancy is there, with the highest energy as E. The prefactor is assumed, so it may be a power of ten or two off. In our tests, larger cells changed such barriers by up to 7%, or by up to about 2.5 powers of ten at 105 °C.", "105 °C": {"r²SCAN": -63.6, "PBEsol": -64.5, "RPBE": -57.9}, "400 °C": {"r²SCAN": -29.8, "PBEsol": -30.4, "RPBE": -26.6}}}, "along the path, in r²SCAN": {"the atom's progress along the jump at each image, Å": [-0.02, 0.11, 0.26, 0.46, 0.71, 0.98, 1.27, 1.54, 1.79, 2.03, 2.28, 2.56, 2.84, 3.08, 3.28, 3.44, 3.59], "energy at each image, eV": [0.0, 0.26, 1.03, 2.34, 3.96, 5.22, 5.71, 5.73, 5.74, 5.73, 5.71, 5.22, 3.96, 2.34, 1.03, 0.26, 0.0], "K in each stretch between images, µΩ·cm": [67, -33, -228, -685, -883, -349, -134, -123, -126, -142, -358, -883, -680, -227, -32, 61], "its nearest atoms in r²SCAN, Å": {"at the start": ["2 Si at 2.54", "2 Si at 2.58", "1 Si at 2.63", "2 Si at 2.65", "1 Si at 2.66", "2 Si at 2.77"], "at the top": ["1 Si at 2.22", "1 Si at 2.23", "1 Si at 2.44", "1 Si at 2.59", "1 Si at 2.64"]}, "the whole defect's resistivity, µΩ·cm per at.%": {"by our script, with Ziman's formula, along the jump": {"at the start": 49.1, "at the middle image": 70.8}, "at the start, as a mean over directions": {"by that formula": 88.9, "by the program's own solver, in r²SCAN": 87.1}}}, "series": ["The electrons' wind on the host atoms in conductors for wiring"], "structures, in r²SCAN": {"crystal": {"primitive vectors, Å": [[3.5275, 0.0, 0.0], [0.0, 0.0, 3.5654], [1.7638, -6.7569, 0.0]], "atoms, Å": ["Ti 1.7638 -5.3624 2.6741", "Ti 3.5275 -1.3945 0.8914", "Si 1.7638 -0.7882 2.6741", "Si 3.5275 -5.9687 0.8914", "Si 3.5275 -3.374 2.6741", "Si 1.7638 -3.3829 0.8914"], "supercell, in primitive vectors": [[-3, -2, 1], [-3, 2, 1], [-2, -2, -1]]}, "the jump's two sites, Å": [[1.7638, -5.3624, 2.6741], [1.7638, -5.3624, 6.2395]], "the atom and its nearest at the start, from its first site": ["Ti 0 0.006 -0.022", "Si 1.651 -0.505 1.845", "Si -1.651 -0.506 1.845", "Si -1.77 -0.612 -1.789", "Si 1.77 -0.613 -1.789", "Si 0 1.881 1.821", "Si 0 1.989 -1.782", "Si 1.759 1.993 -0.003", "Si -1.76 1.993 -0.003", "Si 1.771 -2.122 0.036", "Si -1.772 -2.122 0.036", "Ti 0 -2.777 -1.765", "Ti -0.001 -2.784 1.772", "Ti 3.521 -0.009 0.006", "Ti -3.521 -0.009 0.006", "Ti 0 0.006 -3.564", "Si 3.528 1.98 -1.775", "Si -3.528 1.98 -1.775"], "the atom and its nearest at the top, from its first site": ["Ti 0.771 0.631 1.503", "Si -0.281 2.536 1.957", "Si 2.1 -1.135 1.825", "Si 1.869 2.096 -0.114", "Si -1.574 -0.444 1.784", "Si 1.736 1.935 3.581", "Si 3.526 1.977 1.785", "Si -1.684 1.904 0.067", "Ti 3.541 -0.012 -0.015", "Si 1.767 -2.276 -0.085", "Ti 3.518 -0.014 3.568", "Si 1.643 -0.543 -1.69", "Ti 0.041 -2.812 1.78", "Ti 1.791 4 1.772", "Si -0.003 1.887 -1.71", "Si -1.823 1.937 3.637", "Si 1.784 -2.365 3.681", "Si -1.733 -2.08 0.014", "Si 1.657 -0.573 5.257", "Si -0.021 1.906 5.324"]}, "run_times": ["r²SCAN relaxation of the perfect crystal (6 atoms): 19 s on 8 vCPUs (AMD EPYC).", "r²SCAN relaxations and nudged elastic band in the DFT code (119 atoms): 4,583 s on 16 vCPUs (AMD EPYC).", "r²SCAN single points along a jump, with their models in local orbitals, in the DFT code (119 atoms): 2,425 s on 32 vCPUs (AMD EPYC).", "PBEsol stresses of the perfect crystal, for its volume, in the DFT code (6 atoms): 44 s on 8 vCPUs (AMD EPYC).", "PBEsol single points along a jump, with their models in local orbitals, in the DFT code (119 atoms): 3,792 s on 32 vCPUs (Intel Xeon).", "RPBE stresses of the perfect crystal, for its volume, in the DFT code (6 atoms): 44 s on 8 vCPUs (AMD EPYC).", "RPBE single points along a jump, with their models in local orbitals, in the DFT code (119 atoms): 7,961 s on 32 vCPUs (Intel Xeon).", "LAK stresses of the perfect crystal, for its volume, in the DFT code (6 atoms): 48 s on 8 vCPUs (AMD EPYC).", "LAK single points along a jump, with their models in local orbitals, in the DFT code (119 atoms): 3,377 s on 32 vCPUs (Intel Xeon).", "r²SCAN residual resistivity in the DFT code (119 atoms): 349 s on 16 vCPUs (AMD EPYC)."]}